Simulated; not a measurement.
{"formula": "NbVNi", "space_group": "Amm2", "property": "optical response and colour of a metal", "method": {"name": "r²SCAN", "program": "dft", "known_error": "In our tests on 21 metals, its reflectance near 633 nm missed the measured one by 4 percentage points in the median, but by 19 to 28 in copper, TiN and AuAl₂, and in an earlier test by 38 in VN."}, "notes": ["The spectrum is that of independent particles, without local fields or spin–orbit coupling. The free electrons' damping isn't calculated, but taken as 0.1 eV. The transitions between bands are smeared by 0.1 eV, and their lifetimes, which would smooth peaks and dips, are left out.", "A reflectance is a flat surface's at normal incidence, and the colour is that of its mirror reflection in daylight. They and ε are means over polarisations. The film is free-standing and has that mean ε, and the sunlight is AM1.5G. The sphere is far smaller than the wavelength, and a value for a range is a mean over photon energy.", "The lowest plasmon is taken as the first energy at which ε₁ rises through zero with an ε₂ under 2, or under 5 if that zero is sharp. The strongest peak of energy loss can lie far higher. Over 8 eV ε₁ often grazes zero, so the plasmon can be many eV wide, and another zero could have counted. Its energy hasn't been tested against measurement."], "caution": "The crystal's structure or ground state is in some doubt; see the notes after the results.", "values": {"unscreened_plasma_energy_of_free_electrons_eV": 2.08, "least_unscreened_plasma_energy_over_polarisations_eV": 1.91, "polarisation_of_plasmon_and_onset": "along b", "lowest_plasmon_eV": 10.04, "interband_onset_eV": null, "reflectance_percent": {"450 nm": 61, "550 nm": 60, "633 nm": 62, "650 nm": 62}, "permittivity_at_633_nm": {"ε1": -2.9, "ε2": 30}, "interband_ε2": {"0.5 eV": 127, "0.75 eV": 79, "1 eV": 61, "1.25 eV": 46, "1.5 eV": 46, "2 eV": 30, "3 eV": 21, "5 eV": 11}, "plasmonic_quality_−ε1/ε2_at_633_nm": 0.1, "colour_CIELAB": {"L*": 82, "a*": 1, "b*": 0, "C*": 1}, "sunlight_absorbed_by_an_opaque_piece_percent": 35, "daylight_through_a_10_nm_film_percent": 15, "width_of_hyperbolic_range_eV": 0.0, "absorption_of_a_small_sphere_in_water_um2_per_um3": {"400 to 700 nm": 10, "700 to 1350 nm": 3.2}, "mean_interband_ε2_from_800_to_2500_nm": 66}, "structure": {"cell": {"a": 8.052, "b": 4.884, "c": 8.445}, "sites": [["Nb", "4c", 0.1957, 0, 0], ["Nb", "4c", 0.3162, 0, 0.3342], ["V", "2a", 0, 0, 0.4874], ["V", "2b", 0.5, 0, 0.814], ["V", "4d", 0, 0.2464, 0.2457], ["Ni", "4c", 0.2554, 0, 0.6589], ["Ni", "4e", 0.5, 0.2451, 0.0632]], "relaxed_in": "r²SCAN", "starting_structure": "a calculated one from the Materials Project"}, "ground_state": {"method": "r²SCAN", "program": "dft", "energy_above_hull_meV_per_atom": 13, "magnetic_order": "none"}, "notes_on_the_results": {"notes": ["The free electrons' plasma energy is 2.08 eV (1.9 along a, 2.4 along b and 1.9 along c). The plasmon is given for light polarised along b, where the crystal conducts best. That polarisation's ε₁ first rises through zero at 0.71 eV, but with an ε₂ of 90 that is too damped to count as a plasmon. The lowest zero that is sharp, or has little loss, is the plasmon at 10.04 eV.", "For light polarised along b, the ε₂ of the transitions between bands is already over 1 at 0.3 eV, the lowest energy that is looked at, so no onset is given. A clear window, in which it stays under 1 just above the plasmon, is looked for only where the plasmon lies under 5 eV.", "At 633 nm, depending on the polarisation, it reflects 63% along a, 63% along b and 60% along c, a contrast of 2 points by the unrounded values.", "The absorption of a small sphere of it in water has no strong, clear peak between 0.5 and 5 eV, but rises to 42 μm² per μm³ by 5 eV. The sphere's plasmon needs ε₁ near −3.5 and a small ε₂.", "From 2.06 eV to 2.60 eV, ε₁ is negative for one polarisation and positive for another, and that is the widest of several such stretches. But to count as hyperbolic it has to be larger in size than ε₂ in both, and no such range is 0.05 eV wide. Within that stretch it comes nearest at 2.28 eV, where ε is −2.9 + 28i along a, −4.9 + 29i along b and 3.2 + 27i along c.", "The remaining notes are on the crystal's structure and ground state.", "The crystal lies 13 meV per atom above another structure of this formula, one from our own calculations in space group Ama2."]}, "run_times": {"this_property": ["r²SCAN single point with independent-particle optics (12 atoms, 360 k-points, 180-point k-mesh for the optics, 201 bands, k·p interpolation between the k-points): 3.5 min on 4 vCPUs (AMD EPYC)."]}}